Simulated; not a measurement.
{"material": "amorphous C₆₀Si₂₀H₁₅N₅ at 2.376 g/cm³", "family": "covalent amorphous films", "design": {"base": "C", "second": "H", "second_percent": 15, "third": "Si", "third_percent": 20, "fourth": "N", "fourth_percent": 5, "packing": 86}, "nominal_atomic_percent": {"C": 60.0, "H": 15.0, "N": 5.0, "Si": 20.0}, "method": "One cell of this glass, which learned potentials quenched from the melt and DFT then relaxed. One cell's values scatter about the glass's. Springs hindered gas molecules from forming while it was hot, and where there is Si they also hinder any O from bonding to C or H. The density is an input. So fast a quench leaves far more dangling bonds than a real film has, and the composition may really crystallise or unmix. VASP then calculated the cells in r²SCAN+rVV10 at one k-point, without spin. A cell counts as relaxed if no force is over 0.15 eV/Å. A learned potential proposes how the ions follow a strain or a field, and directions in which it slides are pinned. That can leave one cell's modulus a fifth too high. The moduli are Voigt's averages, an upper bound. Neighbours are counted within 0.4 Å of the sum of their covalent radii but not across four-membered rings, and their means are over the atoms other than hydrogen. The mean bond length averages each kind of bond's median, and leaves out bonds to hydrogen. The formation energy is from the elements' crystals and molecules, whose runs had their own cutoff and k-meshes, with no correction. The electrons' responses are plain r²SCAN's. The spectrum is of independent electrons on a finer mesh, with the empty bands raised by HSE06's shift. The index is at 633 nm, from ε∞ in a finite field, with that spectrum's dispersion. A defect's absorption can pull a cell's index below √ε∞.", "check_against_measurements": {"summary": "Against measurements on deposited films, at their measured densities, this method's mean error, and its root-mean-square error in a change, were: Young's modulus 15% high and 31% (9 cases, and 4 with no value); index 31% high and 76% (10 cases, and 7 with no value); dielectric constant κ 4% low and 23% (13 cases, and 1 with no value). Over amorphous materials of all sorts, they were 1% high and 2% for 50 bond lengths, and 1% high and 13% for 53 coordination numbers. The index did no better than predicting no change. No formation energy or thermal conductivity was compared.", "properties": {"Young's modulus": {"bar": "missed, with an error in a change of 31%, against a bar of 22% and 143% for predicting no change", "least_change_taken_as_resolved": "37%"}, "dielectric constant κ": {"bar": "missed, with an error in a change of 23%, against a bar of 15% and 40% for predicting no change", "least_change_taken_as_resolved": "27%"}, "mean bond length": {"bar": "missed, with an error in a change of 2.7% among films, against a bar of 2% and 22% for predicting no change", "least_change_taken_as_resolved": "4%"}, "mean coordination number": {"bar": "missed, with an error in a change of 13% (15% among films), against a bar of 10% and 69% for predicting no change", "least_change_taken_as_resolved": "17%"}}, "failed": {"refractive index": "an error in a change of 76%, against a bar of 3.5% and 18% for predicting no change"}}, "atoms_in_the_cell": {"C": 66, "H": 17, "N": 5, "Si": 22}, "density_g_per_cm3": 2.376, "youngs_modulus_gpa": 184.943, "mean_coordination": 3.452, "mean_bond_length_angstrom": 1.696, "formation_energy_ev_per_atom": 0.329, "pressure_gpa": 1.407, "bulk_modulus_gpa": 132.901, "shear_modulus_gpa": 72.923, "hse06_gap_between_levels_at_gamma_ev": 0.961, "failures": ["It gave no response to a field. The electrons didn't reach self-consistency."], "structure_from_the_learned_potential": {"cubic_cell_side_angstrom": 10.153, "positions_angstrom": {"C": [[1.482, 4.83, 4.142], [8.121, 7.403, 5.298], [1.067, 5.608, 2.895], [1.122, 4.756, 1.679], [1.601, 6.384, 7.341], [6.951, 8.068, 9.782], [2.203, 9.983, 10.073], [4.12, 6.318, 5.134], [0.106, 2.135, 3.382], [5.065, 3.458, 0.467], [6.562, 0.705, 8.793], [2.219, 7.831, 2.133], [7.98, 7.683, 7.674], [4.711, 6.242, 6.383], [4.887, 5.039, 8.624], [5.051, 8.488, 3.461], [2.238, 7.45, 8.091], [6.265, 6.241, 1.146], [4.313, 4.071, 9.464], [0.249, 2.583, 0.281], [2.611, 2.329, 9.796], [7.933, 0.975, 8.423], [8.937, 6.469, 9.483], [6.594, 7.524, 0.987], [9.836, 6.263, 0.357], [0.127, 0.122, 5.599], [6.802, 6.937, 5.221], [1.328, 6.429, 6.009], [3.215, 8.965, 0.229], [1.23, 1.208, 3.143], [4.663, 0.354, 5.246], [5.808, 1.895, 3.67], [9.049, 4.043, 8.909], [2.947, 8.95, 4.679], [2.987, 3.555, 2.772], [9.968, 3.889, 9.969], [5.872, 5.611, 2.386], [5.426, 1.458, 4.925], [8.726, 7.688, 6.538], [4.638, 7.99, 8.786], [8.544, 5.345, 8.738], [1.782, 6.896, 3.049], [1.631, 1.184, 1.785], [2.972, 7.811, 0.944], [4.065, 5.825, 7.7], [8.948, 2.785, 6.044], [5.321, 1.189, 8.42], [6.648, 7.256, 7.588], [1.941, 3.683, 1.717], [1.331, 0.052, 1.059], [9.074, 0.185, 8.561], [5.974, 7.624, 8.753], [4.296, 9.333, 4.512], [0.64, 5.326, 5.295], [2.524, 3.982, 4.138], [4.157, 0.487, 8.912], [8.387, 7.866, 9.128], [0.185, 4.987, 0.603], [9.395, 9.054, 9.383], [4.385, 9.255, 9.551], [3.6, 7.19, 8.257], [2.968, 1.015, 9.5], [1.69, 2.484, 0.855], [6.085, 6.762, 6.421], [3.057, 3.547, 9.125], [5.726, 3.328, 3.553]], "H": [[5.168, 2.088, 7.832], [3.561, 6.932, 0.713], [0.045, 7.085, 0.963], [9.784, 7.88, 6.559], [7.842, 5.466, 7.93], [4.301, 8.347, 2.672], [3.301, 2.504, 2.824], [6.35, 5.59, 0.286], [0.133, 1.838, 9.649], [9.772, 9.326, 5.486], [0.374, 3.181, 3.542], [1.049, 1.788, 7.537], [6.141, 3.542, 0.305], [5.961, 5.139, 8.632], [2.238, 8.825, 2.569], [6.86, 3.303, 7.707], [4.855, 2.389, 0.516]], "N": [[6.52, 0.071, 1.506], [8.363, 4.73, 3.898], [8.146, 0.414, 3.82], [8.983, 7.529, 4.142], [7.776, 2.69, 1.944]], "Si": [[9.25, 1.403, 4.777], [8.618, 8.958, 3.158], [2.416, 4.62, 7.662], [3.223, 1.174, 6.104], [1.216, 8.935, 8.699], [7.192, 4.124, 2.826], [5.539, 3.334, 5.425], [7.86, 4.237, 5.559], [5.48, 6.707, 3.935], [9.684, 9.717, 1.142], [9.61, 5.923, 3.933], [2.486, 7.199, 4.747], [6.182, 9.705, 10.097], [4.713, 4.135, 2.221], [3.237, 3.492, 5.803], [1.727, 0.192, 4.672], [9.341, 1.948, 1.712], [8.204, 2.699, 7.79], [0.4, 0.448, 7.397], [0.16, 4.001, 6.589], [6.538, 8.713, 2.382], [7.077, 1.216, 2.62]]}}, "structure_relaxed_by_dft": {"cubic_cell_side_angstrom": 10.153, "positions_angstrom": {"C": [[1.581, 4.827, 4.169], [8.111, 7.441, 5.281], [1.22, 5.651, 2.924], [1.237, 4.82, 1.68], [1.554, 6.337, 7.365], [6.868, 8.058, 9.761], [2.148, 10.003, 9.984], [4.082, 6.391, 5.114], [0.084, 2.155, 3.355], [5.051, 3.475, 0.454], [6.498, 0.728, 8.738], [2.268, 7.943, 2.231], [7.946, 7.666, 7.676], [4.702, 6.227, 6.345], [4.851, 5.017, 8.541], [5.015, 8.575, 3.466], [2.153, 7.38, 8.16], [6.221, 6.235, 1.136], [4.263, 4.092, 9.474], [0.284, 2.615, 0.309], [2.621, 2.3, 9.755], [7.9, 1.011, 8.413], [8.893, 6.488, 9.558], [6.508, 7.528, 0.97], [9.859, 6.314, 0.392], [0.218, 0.156, 5.572], [6.8, 6.947, 5.194], [1.29, 6.458, 6.047], [3.183, 9.01, 0.178], [1.27, 1.24, 3.112], [4.996, 0.252, 5.405], [5.867, 1.882, 3.736], [8.987, 4.052, 9.045], [3.042, 9.153, 5.076], [3.031, 3.528, 2.778], [9.959, 3.928, 10.048], [5.865, 5.611, 2.391], [5.609, 1.479, 5.02], [8.695, 7.732, 6.53], [4.574, 7.922, 8.751], [8.472, 5.343, 8.869], [1.856, 7.003, 3.136], [1.685, 1.208, 1.737], [2.978, 7.914, 0.976], [4.05, 5.822, 7.66], [8.907, 2.717, 6.018], [5.301, 1.198, 8.279], [6.632, 7.19, 7.576], [2.015, 3.708, 1.703], [1.336, 0.089, 1.024], [9.008, 0.186, 8.547], [5.92, 7.535, 8.74], [4.492, 9.366, 4.631], [0.673, 5.35, 5.247], [2.54, 3.873, 4.172], [4.002, 0.418, 8.527], [8.329, 7.864, 9.145], [0.236, 5.043, 0.643], [9.338, 9.062, 9.378], [4.319, 9.239, 9.418], [3.52, 7.128, 8.267], [2.892, 1.022, 9.379], [1.734, 2.501, 0.832], [6.089, 6.714, 6.391], [3.046, 3.545, 9.083], [5.759, 3.332, 3.609]], "H": [[5.213, 2.075, 7.634], [3.599, 7.035, 0.801], [0.105, 7.159, 0.95], [9.748, 7.971, 6.569], [7.767, 5.46, 8.067], [4.196, 8.419, 2.758], [3.339, 2.469, 2.782], [6.318, 5.576, 0.275], [0.152, 1.894, 9.655], [9.997, 9.298, 5.403], [0.35, 3.189, 3.564], [1.016, 1.771, 7.59], [6.125, 3.555, 0.255], [5.902, 4.841, 8.324], [2.337, 8.936, 2.672], [6.876, 3.354, 7.724], [4.833, 2.401, 0.499]], "N": [[6.469, 0.09, 1.444], [8.394, 4.771, 3.904], [8.152, 0.378, 3.767], [8.995, 7.564, 4.128], [7.766, 2.697, 1.935]], "Si": [[9.253, 1.371, 4.737], [8.564, 8.924, 3.104], [2.275, 4.474, 7.586], [3.536, 0.418, 6.526], [1.146, 8.896, 8.702], [7.216, 4.13, 2.86], [5.54, 3.332, 5.487], [7.902, 4.272, 5.593], [5.47, 6.751, 3.908], [9.686, 9.733, 1.135], [9.661, 5.959, 3.897], [2.457, 7.34, 4.9], [6.092, 9.716, 10.025], [4.742, 4.106, 2.258], [3.173, 3.123, 5.821], [1.723, 0.227, 4.502], [9.343, 1.974, 1.714], [8.216, 2.731, 7.811], [0.377, 0.446, 7.387], [10.131, 4.13, 6.501], [6.466, 8.738, 2.349], [7.058, 1.212, 2.588]]}}, "run_times": ["melt and quenches on learned NEPs in LAMMPS, and an anneal on PET-MAD-S 1.6, 6 runs (110 atoms): 6,321 to 6,446 s each on 4 vCPUs (AMD EPYC).", "r²SCAN+rVV10 relaxation in VASP, 5 runs (110 atoms): 209 to 1,032 s each on 16 vCPUs (AMD EPYC, Intel Xeon).", "r²SCAN response to a field in VASP, with no result, 3 runs: 33 to 1,852 s each on 16 vCPUs (AMD EPYC, Intel Xeon).", "r²SCAN+rVV10 elastic constants in VASP, 5 runs (110 atoms): 481 to 1,057 s each on 16 vCPUs (AMD EPYC, Intel Xeon).", "HSE06 levels in VASP, 4 runs (110 atoms): 99 to 105 s each on 16 vCPUs (AMD EPYC).", "r²SCAN optical spectrum in VASP, 4 runs (110 atoms): 370 to 648 s each on 16 vCPUs (AMD EPYC).", "r²SCAN response to a field in VASP (110 atoms): 2,260 s on 16 vCPUs (AMD EPYC).", "r²SCAN+rVV10 force constants in VASP (110 atoms): 697 s on 16 vCPUs (AMD EPYC)."]}